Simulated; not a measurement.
{"formula": "Ba3Sr2Ca2In4", "space_group": "P-3m1", "property": "relaxed structure and formation energy", "method": {"name": "r²SCAN", "program": "dft", "known_error": "On alloys and other crystals with few anions or none in our tests, it missed measured formation enthalpies by 0.05 eV per atom and volumes by 1.5% on average. Its competing phases and elements may have used any of our builds. Put on one zero, their energies agreed within 0.13 meV per atom in nine of ten, but about one magnetic run in fifty ended in another state."}, "notes": ["A learned potential took the relaxation's first steps, and DFT finished it. No distortion of lower symmetry was looked for, except any that an order of spins or orbitals brings, so the crystal may be unstable against one.", "The hull is built from a list of measured and predicted phases of these elements, in the same method. Most of those were relaxed by a learned potential and then loosely by DFT, which in a few left the potential's cell as it was.", "The states at the Fermi level are averaged over about 0.1 eV.", "A label such as Ba1 counts that element's sites, in the structure's order.", "The formation energy is relative to bcc Ba, fcc Sr (ferromagnetic in r²SCAN, unlike the real metal; the moments lower that metal by about 8 meV per Sr atom), fcc Ca and tetragonal In.", "Our list of phases has no other structure of this formula, so none was compared."], "caution": "Some of these results are doubtful; see the notes after them.", "structure": {"cell": {"a": 5.883, "c": 14.806}, "sites": [["Ba", "1a", 0, 0, 0], ["Ba", "2c", 0, 0, 0.2705], ["Sr", "2d", "1/3", "2/3", 0.417], ["Ca", "2d", "1/3", "2/3", 0.8742], ["In", "2d", "1/3", "2/3", 0.1273], ["In", "2d", "1/3", "2/3", 0.6493]], "relaxed_in": "r²SCAN", "before_relaxation": {"source": "a calculated one from the Alexandria database", "space_group": "P-3m1", "cell": {"a": 5.922, "c": 14.543}, "sites": [["Ba", "1a", 0, 0, 0], ["Ba", "2c", 0, 0, 0.2761], ["Sr", "2d", "1/3", "2/3", 0.4159], ["Ca", "2d", "1/3", "2/3", 0.8796], ["In", "2d", "1/3", "2/3", 0.1301], ["In", "2d", "1/3", "2/3", 0.6519]]}}, "values": {"formation_energy_eV_per_atom": -0.374, "energy_above_hull_meV_per_atom": 97, "cohesive_energy_eV_per_atom": 2.51, "band_gap_eV": 0.0, "states_at_fermi_level_per_eV_per_atom": 0.39, "unenhanced_sommerfeld_coefficient_mJ_per_K2_per_mol_of_atoms": 0.92, "density_g_per_cm3": 4.22, "volume_Å3_per_atom": 40.34, "magnetic_order": "antiferromagnetic", "kind_of_order_is_decided_in_this_method": true, "net_moment_μB_per_formula_unit": 0.0, "dimensions_of_bonding": 3, "is_polar": false, "nearest_neighbours_Å": {"Ca–In": 3.33, "Sr–In": 3.44, "Ba–In": 3.6, "Ba–Ca": 3.87}, "neighbours": {"Ba1": "6 Ca at 3.87 Å, 6 In at 3.88 Å and 2 Ba at 4.00 Å", "Ba2": "6 In (3 at 3.60 and 3 at 4.00 Å), 1 Ba at 4.00 Å, 3 Ca at 4.02 Å and 3 Sr at 4.03 Å", "Sr": "4 In (1 at 3.44 and 3 at 3.54 Å), 3 Ba at 4.03 Å and 3 Sr at 4.19 Å", "Ca": "5 In (1 at 3.33, 3 at 3.40 and 1 at 3.75 Å) and 6 Ba (3 at 3.87 and 3 at 4.02 Å)", "In1": "4 Ca (3 at 3.40 and 1 at 3.75 Å) and 6 Ba (3 at 3.88 and 3 at 4.00 Å)", "In2": "1 Ca at 3.33 Å, 4 Sr (1 at 3.44 and 3 at 3.54 Å) and 3 Ba at 3.60 Å"}, "lowest_mixture_of_other_formulas": [{"formula": "BaIn", "space_group": "Cmcm", "share_of_atoms": 0.385, "formation_energy_eV_per_atom": -0.579, "structure_is_from": "the Materials Project"}, {"formula": "Sr28In11", "space_group": "Imm2", "share_of_atoms": 0.253, "formation_energy_eV_per_atom": -0.388, "structure_is_from": "the Materials Project"}, {"formula": "Ca8In3", "space_group": "P-1", "share_of_atoms": 0.25, "formation_energy_eV_per_atom": -0.423, "structure_is_from": "the Materials Project"}, {"formula": "Ba28In11", "space_group": "Imm2", "share_of_atoms": 0.112, "formation_energy_eV_per_atom": -0.395, "structure_is_by_analogy": true}], "energy_above_that_mixture_meV_per_atom": 97}, "notes_on_the_results": {"notes": ["DFT often gives a metal weak moments that the real one lacks, so this one's may not be real."]}, "run_times": {"relaxation_and_ground_state": ["The learned potential PET-MAD, first guess at the structure, which DFT may not use (11 atoms): 14 s on 4 vCPUs (AMD EPYC).", "r²SCAN single point, 4 runs (11 atoms): from 13 s (72 k-points, light settings) to 51 s (72 k-points, spin-polarised, light settings) on 4 vCPUs (Intel Xeon), summing to 2.3 min.", "r²SCAN single point, 6 runs (22 atoms, 36 k-points, spin-polarised, light settings): 11 to 27 s each on 16 vCPUs, summing to 1.8 min.", "r²SCAN relaxation, 3 runs (spin-polarised): from 18 s (11 atoms, 243 k-points, 2 steps) to 60 s (22 atoms, 144 k-points, 5 steps) on 16 vCPUs (AMD EPYC), summing to 2.0 min.", "r²SCAN single point with band energies (22 atoms, 144 k-points, bands at 38 k-points, spin-polarised): 78 s on 16 vCPUs (Intel Xeon).", "Together these used 91 vCPU-minutes."]}}